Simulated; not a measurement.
{"material": "amorphous Mo₅₈Ti₁₆Al₁₄Nb₁₂", "nominal_atomic_percent": {"Al": 14.0, "Mo": 58.0, "Nb": 12.0, "Ti": 16.0}, "how_its_cells_were_made": "The learned potential PET-MAD-S 1.6 cooled 6 melts of about 100 atoms (starting temperature 2400 to 2700 K) at 26 to 86 K/ps, with its pressure corrected to DFT's, to 45% of their starting temperature, and then to 300 K in a few ps. VASP, in r²SCAN at one k-point, without spin, then relaxed each glass's atoms and volume at 0 K. So fast a quench leaves more disorder than a real glass has, and the composition may really crystallise or unmix.", "cell": "Number 2 of 6. One cell's values scatter about the glass's.", "atoms_in_the_cell": {"Al": 14, "Mo": 58, "Nb": 12, "Ti": 16}, "structure": {"method": "A learned potential's quench, relaxed in r²SCAN by VASP.", "cubic_cell_side_angstrom": 11.795, "positions_angstrom": {"Al": [[3.32, 4.4, 11.1], [4.36, 3.29, 3.85], [8.43, 3.24, 9.44], [5.37, 11.02, 0.16], [2.22, 0.61, 7.61], [0.59, 0.41, 10.12], [6.78, 1.39, 0.73], [1.17, 3.71, 6.47], [10.74, 9.77, 4.31], [9.06, 7.61, 10.63], [7.94, 2.67, 4.77], [6.84, 11.64, 7.36], [2.26, 7.06, 9.92], [0.92, 1.19, 5.45]], "Mo": [[4.22, 10.79, 6.6], [0.2, 0.63, 2.98], [10.52, 3.52, 7.83], [2.57, 9.91, 8.5], [9.99, 10.88, 2.11], [1.01, 11.3, 0.9], [11.37, 3.31, 1.7], [0.75, 6.41, 2.27], [4.41, 1.79, 10.79], [5.57, 10.58, 9.33], [9.19, 4.3, 2.97], [9.24, 5.0, 5.56], [1.61, 2.16, 0.37], [1.76, 2.77, 3.62], [9.7, 0.77, 9.43], [2.05, 10.36, 3.72], [11.67, 7.32, 11.46], [7.19, 7.77, 8.52], [5.38, 7.35, 4.3], [5.72, 8.17, 1.67], [1.38, 7.88, 7.5], [0.81, 4.81, 11.62], [11.18, 2.83, 10.33], [10.0, 5.1, 10.63], [11.46, 1.17, 7.65], [7.87, 8.97, 4.05], [10.14, 0.54, 4.97], [1.32, 9.4, 10.9], [6.67, 8.64, 11.04], [4.85, 3.9, 8.84], [11.11, 7.77, 8.94], [7.55, 11.63, 4.81], [10.22, 8.15, 6.5], [6.13, 4.83, 4.87], [2.47, 4.59, 2.05], [0.8, 7.88, 4.72], [11.45, 10.26, 8.5], [7.72, 6.9, 5.93], [3.17, 9.71, 1.43], [4.01, 8.91, 10.92], [8.09, 10.88, 11.38], [11.65, 6.05, 6.45], [8.72, 1.73, 7.15], [10.1, 6.05, 1.38], [3.01, 5.55, 7.92], [4.62, 1.25, 8.21], [10.62, 10.02, 11.14], [5.73, 1.81, 5.95], [7.23, 5.63, 9.71], [5.98, 1.07, 3.33], [5.24, 6.21, 6.94], [2.82, 7.01, 0.65], [7.47, 6.02, 0.61], [3.04, 7.63, 3.11], [10.13, 7.13, 3.9], [4.26, 2.71, 1.37], [4.92, 5.53, 1.84], [4.48, 8.24, 8.46]], "Nb": [[0.87, 10.41, 6.14], [10.57, 0.97, 0.34], [3.46, 0.77, 4.84], [6.36, 9.15, 6.33], [4.94, 10.05, 3.84], [0.25, 8.88, 1.95], [8.87, 8.48, 1.45], [7.18, 10.65, 2.11], [8.49, 10.11, 9.02], [6.07, 3.79, 11.3], [8.95, 1.49, 2.57], [2.9, 5.6, 4.79]], "Ti": [[3.38, 8.39, 5.83], [10.75, 2.83, 4.85], [6.73, 3.59, 2.32], [7.57, 6.45, 3.12], [3.88, 3.44, 6.48], [6.87, 1.06, 9.79], [3.09, 11.48, 10.76], [8.82, 3.29, 0.32], [2.02, 2.81, 9.18], [7.09, 3.96, 7.2], [0.02, 4.94, 4.0], [9.42, 10.71, 6.59], [9.27, 5.86, 8.14], [3.51, 0.43, 1.94], [0.47, 5.28, 8.98], [5.01, 6.47, 10.7]]}}, "density": {"method": "The volume that VASP's r²SCAN gave after the learned potential's quench.", "known_error": "Against 31 measured amorphous metals it was 3% high on average, and its root-mean-square error in a change was 9%.", "g_per_cm3": 7.92}, "resistivity": {"method": "Calculated by the Kubo–Greenwood formula, in r²SCAN without spin, by our plane-wave PAW DFT code, at 500 eV on a shifted 3×3×3 mesh. The formula's delta function is broadened to a half-width of 0.1 eV at 1/e of its height. The conductivity is averaged over the axes. The structure is VASP's relaxed one, with no thermal motion, so the temperature enters only by the Fermi function. Spin–orbit coupling, localisation beyond the cell, and a real sample's impurities, voids and surfaces are left out.", "known_error": "It narrowly missed our bar on 93 measured amorphous metals with under 40% of Mn, Fe and Co. It was about 10% low on average, and the root-mean-square error of the logarithm was 26% (32% among films), against 53% for one constant. By a split made afterwards, the 71 that are based on transition metals give 21% against 28%, with 83% of clearly different pairs in the right order, where our bar is 85%. All ten that measure over 300 µΩ cm came out at 0.4 to 0.7 of that. Only one of the 93 held nitrogen, and none was a boride or phosphide of an early transition metal.", "at_300_k_microohm_cm": 145.0, "at_other_broadenings_microohm_cm": {"0.05 eV": 147.0, "0.2 eV": 135.0, "0.4 eV": 127.0}, "notes_on_the_results": {"cautions": ["Among the checked alloys that were calculated at 100 to 200 µΩ cm, one constant did as well as this method (22%), so a small difference from another such alloy may not be real."]}}, "density_of_states": {"method": "Our sums over the same levels, in r²SCAN without spin, by our plane-wave PAW DFT code, each broadened by exp(−x²/s²) with s = 0.15 eV, and counting both spins.", "known_error": "It wasn't checked against measurements. A measured Sommerfeld coefficient is larger than the bare one, by the electrons' coupling to vibrations and spins.", "at_the_fermi_level_per_ev_and_atom": 0.77}, "run_times": ["r²SCAN ground state and Kubo–Greenwood sums in our DFT code (100 atoms): 305 s on 16 vCPUs (AMD EPYC)."]}